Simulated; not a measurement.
{"formula": "TeSe2O6", "space_group": "P2_1/c", "property": "refractive index and optical absorption", "method": {"name": "r²SCAN by independent particles, moved to HSE06's gap, without excitons, local fields, phonons or spin–orbit coupling", "program": "dft", "known_error": "In our tests on 54 crystals with direct gaps over 1.2 eV, it missed the refractive index measured below the gap by 3% on average, while Abbe numbers were about a quarter too high, and absorption near the edge was often only half the measured."}, "notes": ["If p, d or f levels of Te form a band edge, spin–orbit coupling mixes them, which can shrink the spread between polarisations.", "The onsets share the error of HSE06's gap. In our tests on 150 semiconductors to which it gave 1 to 4 eV, HSE06 missed the measured gap by 0.3 eV on average, and was up to about 1 eV too narrow in ionic ones.", "Coordinates of k are in the reciprocal axes of the conventional cell.", "The remaining notes are on the crystal's structure and ground state.", "The gap in r²SCAN is typically 20 to 30% too narrow, by our tests.", "With spin–orbit coupling a gap in r²SCAN is usually too narrow, so it needn't be nearer the real one than the gap without."], "caution": "Some of these results are doubtful; see the notes after them.", "values": {"refractive_index_at_long_wavelengths": 2.15, "electronic_permittivity": 4.63, "refractive_index_at_589_nm": 2.29, "refractive_index_at_589_nm_by_polarisation": {"at 8° from c": 2.15, "along b": 2.35, "nearly perpendicular to the bc plane": 2.36}, "birefringence_at_long_wavelengths": 0.17, "birefringence_at_589_nm": 0.204, "abbe_number": 9.8, "onset_of_direct_absorption_at_1_per_μm_eV": 3.0, "onset_above_band_gap_eV": 0.14, "onset_of_direct_absorption_at_10_per_μm_eV": 3.53, "direct_absorption_at_589_nm_per_μm": 0, "efficiency_of_an_ideal_solar_cell_0.5_μm_thick_by_direct_absorption_percent": 4.3}, "structure": {"cell": {"a": 4.93, "b": 8.901, "c": 7.157, "beta": 109.36}, "sites": [["Te", "2a", 0, 0, 0], ["Se", "4e", 0.3584, 0.1459, 0.6765], ["O", "4e", 0.0958, 0.0486, 0.7306], ["O", "4e", 0.2504, 0.1723, 0.1893], ["O", "4e", 0.37, 0.6478, 0.5986]], "relaxed_in": "r²SCAN", "starting_structure": "a calculated one from the Open Quantum Materials Database"}, "ground_state": {"method": "r²SCAN", "program": "dft", "energy_above_hull_meV_per_atom": 72, "magnetic_order": "none"}, "notes_on_the_results": {"notes": ["Every transition is moved up by 0.68 eV, which makes the least direct gap 2.98 eV, as in HSE06. The band gap in HSE06 is 2.86 eV, and without phonons nothing is absorbed between the two.", "The transition across r²SCAN's least direct gap, at the zone-boundary point k = (0.5, 0, 0), is allowed: its Kane energy 2|p|²/m is 2.62 eV, as a mean over polarisations.", "Some polarisation reaches 1 per μm at 2.98 eV, and at 3.54 eV all of them do, a spread of 0.55 eV. The first polarisation lies along b and the last at 17° from c, 90° apart.", "Up to 10 eV, the mean ε₂, smoothed, has peaks of 6.9 at 4.0 eV and 4.5 at 7.6 eV.", "Sunlight (AM1.5G) offers 2.7 mA/cm² above the band gap of 2.86 eV, of which a film 500 nm thick on a mirror, with no reflection at its front, absorbs 1.8 by direct transitions. With only the radiative loss of a perfect absorber with that gap, a film's efficiency would be 4.3%.", "Spin–orbit coupling, which is left out, narrows the least direct gap by 0.14 eV, and may move the onsets by as much."]}, "run_times": {"this_property": ["HSE06 single point with band energies (18 atoms, 40 k-points, bands at 2 k-points): 1.9 min on 16 vCPUs (Intel Xeon).", "r²SCAN single point with independent-particle optics, 2 runs (18 atoms, 60 k-points): 24 s (1 k-point for the optics, 28 empty bands) and 11 min (61 empty bands) on 4 vCPUs (AMD EPYC).", "Together these used 78 vCPU-minutes."]}}